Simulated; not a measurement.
{"formula": "Na2IrH7", "space_group": "C2/c", "property": "spin–orbit splittings at the band edges", "method": {"name": "r²SCAN with spin–orbit coupling", "program": "dft", "known_error": "In our tests on 11 semiconductors with no atom heavier than tellurium, r²SCAN's split-off energies were typically 5% under the measured ones (in Carrier and Wei, arXiv:cond-mat/0403409), while its gaps are usually too narrow, and its spin splittings have had only one test against measurement (Sakano et al., arXiv:1205.3005)."}, "notes": ["The bands, and so the gap, were made self-consistent with spin–orbit coupling, with no atom moved.", "The crystal has an inversion, which with time reversal keeps every level twofold, so no band's spins are split.", "Coordinates of k are in the reciprocal axes of the conventional cell.", "The remaining notes are on the crystal's structure and ground state.", "The gap in r²SCAN+rVV10 is typically 20 to 30% too narrow, by our tests.", "With spin–orbit coupling a gap in r²SCAN+rVV10 is usually too narrow, so it needn't be nearer the real one than the gap without."], "structure": {"cell": {"a": 11.746, "b": 4.89, "c": 9.252, "beta": 126.56}, "sites": [["Na", "8f", 0.114, 0.2383, 0.0261], ["Ir", "4e", 0, 0.2522, 0.25], ["H", "4e", 0, 0.5783, 0.25], ["H", "8f", 0.0807, 0.2543, 0.471], ["H", "8f", 0.0981, 0.009, 0.7739], ["H", "8f", 0.1484, 0.3734, 0.2997]], "relaxed_in": "r²SCAN+rVV10", "starting_structure": "a calculated one from the Alexandria database"}, "values": {"r²SCAN_gap_without_the_coupling_eV": 4.08, "r²SCAN_gap_with_the_coupling_eV": 3.97, "valence_top_at": "zone-boundary point k = (1, 0, 0)", "conduction_bottom_at": "Γ", "valence_spin_splitting_meV": 0, "valence_spin_splitting_coefficient_α_eV_Å": 0, "conduction_spin_splitting_meV": 0, "conduction_spin_splitting_coefficient_α_eV_Å": 0}, "ground_state": {"method": "r²SCAN+rVV10", "program": "dft", "energy_above_hull_meV_per_atom": 57, "magnetic_order": "none"}, "notes_on_the_results": {"notes": ["Without the coupling, neither edge is a threefold level that lies clear of the other bands, so no split-off energy is given.", "The remaining notes are on the crystal's structure and ground state.", "The crystal lies 57 meV per atom above another structure of this formula, one from our own calculations in space group Cmcm."]}, "run_times": {"this_property": ["r²SCAN single point (20 atoms, 48 k-points): 9 s on 4 vCPUs (Intel Xeon).", "r²SCAN single point (20 atoms, 200 k-points): 10 s on 16 vCPUs (Intel Xeon).", "r²SCAN single point with band energies (20 atoms, 48 k-points, bands at 105 k-points): 10 s on 16 vCPUs (Intel Xeon).", "r²SCAN single point with band energies (20 atoms, 48 k-points, bands at 10 k-points): 10 s on 4 vCPUs (Intel Xeon).", "r²SCAN+SOC single point with band energies (20 atoms, 48 k-points, with a search for the band edges over many further k-points): 12 s on 16 vCPUs (Intel Xeon).", "Together these used 9.8 vCPU-minutes."]}}